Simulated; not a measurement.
{"property": "capture of carriers at a defect's level", "host": "rutile SnO₂", "formula": "SnO2", "space_group": "P4_2/mnm", "defect": "Sc on a site of Sn", "symbol": "Sc_Sn", "level": "(+1/0)", "series": ["Capture at the levels of Sc_Sn in rutile SnO₂", "Capture at the (+1/0) level of Sc_Sn in rutile SnO₂, alone and with a neighbouring defect", "Capture at the (+1/0) level of defects on a site of Sn in rutile SnO₂", "Capture at the (+1/0) level of Sc on a cation's site, in several hosts"], "method": "Every value is calculated by DFT, and not measured, in our plane-wave PAW DFT code. Each is under its method's name: the screened hybrid HSE06; DD-r²SCAN, which is r²SCAN with a share of 1/ε∞ = 0.243 of unscreened exact exchange; the middle-range hybrid HISS; or plain r²SCAN, whose gap is too narrow. The cell has 120 sites, on r²SCAN's lattice, with one mean-value k-point and smooth cutoffs centred on 510 eV (HSE06 and HISS) and 540 eV (DD-r²SCAN and r²SCAN). Each charge's start came from a search of many sites, shapes and spins in r²SCAN and HSE06. HSE06 relaxed those starts. To find two states that a downhill path joins, one charge's structure is then given the other charge and relaxed. Each method relaxed both states at those spins, and followed each along the line through the minima, with closed shells kept unpolarised. Lower electronic states were searched for at both minima's structures, and not at the other points. The points take a looser SCF tolerance than the default, which moved a test's energy by under 0.2 meV. Where the carrier leaves its orbital on the defect, the difference of the two curves is extended as a straight line. Levels have Kumagai and Oba's correction (Phys. Rev. B 89, 195205), and count from that method's own band edges. The ions beyond the cell are added, as a second vibration that a point charge displaces, to the relaxation energies, Huang–Rhys factors, light, barriers and cross-sections. Cross-sections follow Alkauskas, Yan and Van de Walle (Phys. Rev. B 90, 075202), on each method's anharmonic curves. All take HSE06's electron–phonon coupling with the bands within 26 meV of the edge, uncorrected for the cell's charge, and a point charge's Sommerfeld factor at HSE06's harmonic mean mass. That analysis is by our own code. There is no spin–orbit coupling, dispersion term, vibrational entropy or narrowing of the gap by vibrations.", "lab_check": {"result": "This kind missed most of the marks that were set before it was compared with measurements. Only its levels passed. The figures are HSE06's, mostly for Si, Ge and GaN, and no gate oxide or silicon nitride was checked.", "levels": "Passed in HSE06 and DD-r²SCAN, and missed in the other two. 55 of 57 were found, and missed by 0.13 eV on average (10% of the gap), and by up to 0.67. DD-r²SCAN's missed by 0.13, HISS's by 0.18 and r²SCAN's by 0.28. Differences within a host missed by 0.14 eV, which is 90% of their mean size, though those over 0.2 eV had the right sign in 93% of pairs. The only three in oxides (Ga₂O₃ and ZnO) were all about 0.4 eV too shallow (34 to 71% of their depth). HSE06's gaps of GaN and AlN are 8% too narrow, and the other hybrids' 5 to 16% too wide. Oxides' gaps may be further off.", "relaxation_energies": "Missed. 20 were too large by 0.17 eV on average (53% of the measured mean), as an offset and not a factor, and the other hybrids' were larger still. In GaN about 0.07 eV of that comes from how the measured ones are defined. Changes within a host were good to 28%, and those over 0.1 eV had the right sign in 96% of pairs. Ten phonon energies were 37% too low, largely as they leave out the ions beyond the cell.", "light": "Missed. All 16 energies were too low, by 0.45 eV on average (17%; DD-r²SCAN's missed by 12% and HISS's by 11%) and by up to 1.3 in ZnO, though changes over 0.2 eV within a host all had the right sign. Ten widths in GaN were within 11% on average, but their order was unreliable.", "cross_sections": "Missed badly. 30 of 44 got a value. The 16 that release under three times their relaxation energy were off by a median factor of 10, and by up to 10⁵. The other 14 were off by a median factor of about 6,000, and by up to 10¹⁰ or more, nearly all too low, as were all 7 at attractive centres.", "barriers": "Missed. The cross-sections' own had a value for only 11, which missed by 0.02 eV on average, or as much as their size. Of the 16 classical barriers on the curves, 8 were under 0.1 eV, and the rest were 0.12 to 2.3 eV. So a high barrier or a small cross-section here doesn't show that the real capture is slow."}, "known_error": "A random sample, of 69 levels of 25 defects, was repeated in HSE06 in a cell about twice as large, at one k-point. In gaps over 2 eV the levels moved by 0.3% of the gap on average, the relaxation energies by 1.5% of their mean and the barriers by 5% of theirs. In narrower gaps those were 1.3%, 7% and 27%, the last mostly in a few cases. Cross-sections typically moved under twofold, but at worst by over 10⁵ (in Ge). By the later, fuller set of those repeats, about one in nine distances between the minima, and one in seven Huang–Rhys factors, moved by 10% or more. Searching 26 crossings in all coordinates changed their barriers by about 20% of their mean, and lowered 5 by over 0.1 eV. In a small cell, VASP's HSE06 repeated 172 sums of the two relaxation energies to 0.3% of their mean in the wider gaps, and to 0.5% in the narrower. In one more it ended in another electronic state, and was 55% higher. A barrier that rests on an extended curve is rough. Searching 47 defects again, with three times the random moves, found a state that was over 0.1 eV lower at 5 of their 154 stable charges (3%), all in oxides.", "definitions": "Q is the mass-weighted distance along the straight line from the higher charge's minimum (x = 0) to the lower's (x = 1). A charge's relaxation energy is its energy at the other's structure above its own minimum. Its phonon energy is from the cell's curvature along Q about that minimum, and its Huang–Rhys factor counts the phonons in its relaxation. A barrier on the curves is the least classical energy at which the two states meet, with the carrier at its band's edge. Tunnelling or a crossing off the line can make a real activation energy far lower, and a repulsive centre's field adds to it. Marcus's is (released − λ)²/4λ, for the mean relaxation energy λ, where the two are within twofold. A capture is inverted if it releases more than the final charge's relaxation energy. Light's energies are vertical ones, between the level and that band's edge. They're given where they lie in the gap and both charges keep the carrier on the defect, and don't show that it glows. A width is at half height, for a Gaussian. It takes one vibration along the line for all those in the cell, and so is narrower than they would give wherever soft and stiff ones both take part. A cross-section is for direct capture by many phonons alone, into one final structure, and is the coefficient over √(3kT/m), with the density-of-states mass. It leaves out capture through excited or hydrogen-like states, other vibrations, Auger capture and light, so a real one can be far larger. The carrier is taken to be in its band, though many oxides trap holes by themselves. A host's atom between the sites, with an empty site beside it, has sometimes just swung aside by about 1 Å, with its bonds whole. A small v is a vacancy.", "notes_with_values_in_HSE06_unless_they_name_another_method": ["Some of these results are doubtful; see the notes after them."], "band_gap_eV": {"HSE06": 2.86, "DD-r²SCAN": 3.99, "HISS": 4.05, "r²SCAN": 1.78}, "level_above_valence_band_eV": {"HSE06": 0.32, "DD-r²SCAN": 0.97, "HISS": 0.97, "r²SCAN": -0.33}, "distance_between_the_minima_u½Å": {"HSE06": 3.12, "DD-r²SCAN": 3.22, "HISS": 3.32, "r²SCAN": 0.55}, "longest_move_of_an_atom_Å": {"HSE06": 0.17, "DD-r²SCAN": 0.18, "HISS": 0.19, "r²SCAN": 0.02}, "part_of_each_relaxation_energy_from_ions_beyond_the_cell_eV": 0.28, "states": [{"charge": 1, "net_spin_μB": 2, "structure_in_HSE06": "One Sc lies on a 6-fold site of Sn, with 6 O at 2.00 to 2.27 Å.", "relaxation_is_a_rough_one_from_an_extended_curve_in": "HSE06 and DD-r²SCAN", "relaxation_energy_eV": {"HSE06": 1.12, "DD-r²SCAN": 1.27, "HISS": 1.38, "r²SCAN": 0.31}, "phonon_energy_meV": {"HSE06": 27, "DD-r²SCAN": 28, "HISS": 29, "r²SCAN": 28}, "Huang_Rhys_factor": {"HSE06": 35.0, "DD-r²SCAN": 39.0, "HISS": 42.0, "r²SCAN": 4.6}}, {"charge": 0, "net_spin_μB": 1, "structure_in_HSE06": "One Sc lies on a 6-fold site of Sn, with 6 O at 2.01 to 2.26 Å.", "relaxation_energy_eV": {"HSE06": 1.28, "DD-r²SCAN": 1.4, "HISS": 1.48, "r²SCAN": 0.31}, "phonon_energy_meV": {"HSE06": 32, "DD-r²SCAN": 32, "HISS": 32, "r²SCAN": 28}, "Huang_Rhys_factor": {"HSE06": 35.0, "DD-r²SCAN": 39.0, "HISS": 41.0, "r²SCAN": 4.6}}], "electron_capture": {"reaction": "Sc_Sn(+1) + e⁻ → Sc_Sn(0)", "centre": "attractive", "energy_released_eV": {"HSE06": 2.54, "DD-r²SCAN": 3.02, "HISS": 3.08, "r²SCAN": 2.11}, "barrier_rests_on_an_extended_curve_in": "HSE06, DD-r²SCAN and r²SCAN", "barrier_on_the_curves_eV": {"r²SCAN": "over 2.5"}, "Marcus's_barrier_eV": {"HSE06": 0.38, "DD-r²SCAN": 0.53, "HISS": 0.48, "r²SCAN": "over 2.5"}, "emitted_light_eV": {"HSE06": 1.26, "DD-r²SCAN": 1.62, "HISS": 1.61}, "its_width_at_0_K_eV": {"DD-r²SCAN": 0.55, "HISS": 0.56}, "doubts_on_the_cross_section": "The coupling along the line is very weak, as it is where symmetry forbids it, so other vibrations, or a band just past the edge, may carry the capture. The coupling was taken at a minimum beyond the stretch over which the curves follow one orbital, so it may be another orbital's. An attractive centre often captures much faster through its hydrogen-like states.", "direct_multiphonon_cross_section_at_300_K_cm²": {"HSE06": 1.2e-22, "DD-r²SCAN": 1.4e-24, "HISS": 2.1e-24}, "its_range_among_the_hybrids_in_decades": 1.9, "in_HSE06": {"coupling_eV_per_u½Å": 0.0002, "coupling_taken_at": "Sc_Sn(+1)", "Sommerfeld_factor_at_300_K": 7.0, "coefficient_at_300_K_cm³_per_s": 2.9e-15, "cross_section_cm²": {"150 K": 1.8e-23, "450 K": 5.1e-22}, "its_activation_energy_near_300_K_eV": 0.09}}, "hole_capture": {"reaction": "Sc_Sn(0) + h⁺ → Sc_Sn(+1)", "centre": "neutral", "energy_released_eV": {"HSE06": 0.32, "DD-r²SCAN": 0.97, "HISS": 0.97, "r²SCAN": -0.33}, "barrier_rests_on_an_extended_curve_in": "HSE06 and DD-r²SCAN", "barrier_on_the_curves_eV": {"DD-r²SCAN": 0.02, "HISS": 0.04}, "Marcus's_barrier_eV": {"HSE06": 0.16, "DD-r²SCAN": 0.02, "HISS": 0.04, "r²SCAN": 0.33}, "absorbed_light_that_frees_the_carrier_eV": {"HSE06": 1.6, "DD-r²SCAN": 2.37, "HISS": 2.44}, "doubts_on_the_cross_section": "The coupling was taken at a minimum beyond the stretch over which the curves follow one orbital, so it may be another orbital's.", "direct_multiphonon_cross_section_at_300_K_cm²": {"HSE06": 5.6e-17, "DD-r²SCAN": 1.2e-14, "HISS": 6.4e-15}, "its_range_among_the_hybrids_in_decades": 2.3, "in_HSE06": {"coupling_eV_per_u½Å": 0.034, "coupling_taken_at": "Sc_Sn(+1)", "Sommerfeld_factor_at_300_K": 1.0, "coefficient_at_300_K_cm³_per_s": 5.5e-10, "cross_section_cm²": {"150 K": 4.1e-18, "450 K": 1.9e-16}, "its_activation_energy_near_300_K_eV": 0.09}}, "agreement_between_methods": {"the_level_lies": {"in the gap's lower half": "HSE06, DD-r²SCAN and HISS", "outside the gap": "r²SCAN"}, "the_lower_barrier_on_the_curves_is": {"the hole's": "HSE06, DD-r²SCAN, HISS and r²SCAN"}, "the_electron's_capture_is": {"inverted": "HSE06, DD-r²SCAN, HISS and r²SCAN"}, "the_hole's_capture_is": {"not inverted": "HSE06, DD-r²SCAN, HISS and r²SCAN"}, "range_of_λ_among_the_hybrids_as_percent_of_its_mean": 17}, "atoms_in_HSE06": {"orbital_that_takes_the_carrier": "By Löwdin's projections at x = 0.5 and one k-point, which can make like atoms differ, it has 72% on O6 (mostly p), and 3% on the half of the atoms that is furthest from the defect.", "bonds_and_near_distances_that_change_most_Å_from_+1_to_0": ["O6–Sc1 2.265 → 2.101", "Sn2–O6 2.179 → 2.027", "Sn1–O6 2.184 → 2.035", "O2–Sc1 2.004 → 2.099", "Sn2–O8 2.004 → 2.090", "Sn1–O7 2.012 → 2.072"], "columns": "atom | place at x = 0, in Å from the defect's middle | move to x = 1, in Å | moments at x = 0 and 1, in μB | Bader charges likewise", "nearest_atoms": ["Sc1 | 0.00 0.00 0.00 | -0.10 0.10 -0.08 | 0.01 0.00 | 2.19 2.20", "O1 | 0.77 -0.77 -1.68 | -0.01 0.00 0.01 | 0.00 0.00 | -1.33 -1.34", "O2 | 0.77 -0.77 1.68 | -0.03 0.03 -0.04 | 0.00 0.01 | -1.33 -1.33", "O3 | -1.66 -1.24 0.00 | -0.01 -0.02 0.02 | 0.04 0.02 | -1.32 -1.32", "O4 | 1.22 1.67 0.00 | 0.04 0.00 0.02 | 0.04 0.02 | -1.31 -1.32", "O5 | -1.12 1.12 1.61 | -0.02 0.01 0.02 | 0.84 0.83 | -0.77 -0.78", "O6 | -1.12 1.12 -1.61 | 0.01 -0.01 -0.01 | 0.84 0.00 | -0.77 -1.34", "Sn1 | -0.11 0.12 -3.27 | -0.08 0.08 0.07 | 0.01 0.00 | 2.63 2.63", "Sn2 | -2.66 2.67 -1.60 | 0.12 -0.12 -0.01 | 0.01 0.00 | 2.62 2.63", "O7 | 0.77 -0.76 -4.85 | -0.03 0.03 0.05 | 0.00 0.00 | -1.32 -1.32", "O8 | -4.07 4.09 -1.59 | 0.05 -0.07 0.00 | 0.00 0.00 | -1.32 -1.31"]}, "curves_in_HSE06": {"columns": "x | Q in u½Å | the cell's energy in eV above its own minimum, of Sc_Sn(+1) | of Sc_Sn(0). Brackets mark a point that the curve leaves out, as one charge's electrons are changing their state there or before it, and a dash one that wasn't obtained.", "points": ["-1.78 | -5.55 | 2.596 | –", "-1.30 | -4.04 | 1.395 | –", "-0.84 | -2.63 | 0.597 | –", "-0.41 | -1.28 | 0.143 | (1.265)", "0.00 | 0.00 | 0.000 | (1.002)", "0.25 | 0.78 | 0.052 | 0.593", "0.50 | 1.56 | 0.202 | 0.272", "0.75 | 2.34 | (0.401) | 0.070", "1.00 | 3.12 | (0.474) | 0.000", "1.36 | 4.23 | (0.634) | 0.154", "1.70 | 5.29 | (1.082) | 0.618", "2.03 | 6.33 | (1.863) | 1.420", "2.36 | 7.37 | (3.043) | 2.624"]}, "host_crystal": {"primitive_cell_Å": ["0.0000 0.0000 3.2007", "4.7596 0.0000 0.0000", "0.0000 4.7596 0.0000"], "supercell_matrix": [[-2, 2, -1], [2, -1, -2], [-2, -2, 1]], "nearest_image_Å": 12.4, "means_over_directions_in_r²SCAN": {"optical_permittivity": 4.12, "static_permittivity": 11.2, "mean_longitudinal_optical_phonon_meV": 79}, "masses_of_one_band_and_valley_in_HSE06": {"electron": {"density_of_states": 0.23, "harmonic_mean": 0.23}, "hole": {"density_of_states": 1.4, "harmonic_mean": 1.4}}}, "notes_on_the_results": {"notes_with_values_in_HSE06_unless_they_name_another_method": ["At its own structure Sc_Sn(+1) has a lower electronic state than the one whose values are given: by 0.13 eV in r²SCAN (net spin 0 μB).", "At the other charge's structure Sc_Sn(+1) has a lower electronic state than the one whose values are given: by 0.18 eV in r²SCAN (net spin 0 μB).", "In HSE06 the carrier changes its orbital on the defect between the minima. The curves keep to one orbital, so barriers beyond that change are less sure.", "In r²SCAN an atom ended over 0.25 Å from its start, so the values are for another structure than HSE06's.", "In r²SCAN the level lies outside the gap, so one of the two charges would give up its carrier to a band.", "In r²SCAN the carrier's orbital reaches across much of the cell, so its values may depend on the cell's size."]}, "run_times": ["HSE06 relaxation and search for lower electronic states in our DFT code, 3 runs (120 atoms): 25 to 26 s each on one H100.", "HSE06 in our DFT code: both charges' relaxations, the points of both curves, and the searches for lower electronic states (120 atoms): 250 s on one H100.", "HSE06 relaxation of the perfect supercell, and band edges in the primitive cell, in our DFT code (120 atoms): 16 s on one H200.", "HSE06 electron–phonon couplings with the band edges in our DFT code (120 atoms): 71 s on one H100.", "DD-r²SCAN in our DFT code: both charges' relaxations, the points of both curves, and the searches for lower electronic states (120 atoms): 288 s on one H100.", "DD-r²SCAN relaxation of the perfect supercell, and band edges in the primitive cell, in our DFT code (120 atoms): 12 s on one H200.", "HISS in our DFT code: both charges' relaxations, the points of both curves, and the searches for lower electronic states (120 atoms): 216 s on one H100.", "HISS relaxation of the perfect supercell, and band edges in the primitive cell, in our DFT code (120 atoms): 22 s on one H200.", "r²SCAN in our DFT code: both charges' relaxations, the points of both curves, and the searches for lower electronic states (120 atoms): 529 s on 32 vCPUs (Intel Xeon 6975P-C).", "r²SCAN relaxation of the perfect supercell, and band edges in the primitive cell, in our DFT code (120 atoms): 14 s on 32 vCPUs (Intel Xeon)."]}